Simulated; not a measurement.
{"formula": "CsHg", "space_group": "P-1", "property": "surface energy and work function", "of": {"face": "(1 0 0)", "termination": "Hg, with Hg at 0.35 Å and Cs at 0.74 Å beneath it as cut"}, "method": {"name": "r²SCAN on a slab", "program": "dft"}, "notes": ["The cut breaks 14.4 Cs–Hg (3.88 to 4.30 Å), 5.4 Cs–Cs (4.46 to 4.60 Å) and 3.6 Hg–Hg (3.03 Å) bonds per nm², for the two new faces together.", "The slab is bare and stoichiometric. A learned potential (PET-OMat) chose its cut and starting positions, from which r²SCAN relaxed it.", "The values leave out spin–orbit coupling."], "caution": "Some of these results are doubtful; see the notes after them.", "structure": {"cell": {"a": 7.294, "b": 7.6, "c": 7.683, "alpha": 107.99, "beta": 103.9, "gamma": 91.89}, "sites": [["Cs", "2i", 0.1894, 0.2862, 0.1375], ["Cs", "2i", 0.2573, 0.8401, 0.5538], ["Hg", "2i", 0.3128, 0.3953, 0.7139], ["Hg", "2i", 0.3632, 0.743, 0.0545]], "relaxed_in": "r²SCAN", "starting_structure": "a calculated one from the Materials Project", "slab": {"atoms": 16, "thickness_A": 14.1, "surface_cell": {"a": 7.6, "b": 7.68, "gamma": 108.0}}}, "values": {"surface_energy_J_per_m2": null, "work_function_eV": null}, "ground_state": {"method": "r²SCAN", "program": "dft", "energy_above_hull_meV_per_atom": 0, "magnetic_order": "none"}, "notes_on_the_results": {"notes": ["More than 3.5 Å below the face, neighbouring atoms move 0.8 Å against each other as the slab relaxes, so it may no longer be a piece of this crystal. So its figures are unreliable, and none is given as a value."], "on_the_method": {"known_error": "None applies, since it gives no value."}}, "run_times": {"this_property": ["The learned potential PET-OMat, first guess at the structure, which DFT may not use (8 atoms): 10 s on 4 vCPUs (AMD EPYC).", "The learned potential PET-OMat, screening and relaxations of candidate slabs, 3 runs (at most 112 atoms): from 36 s (1 face) to 2.4 min (15 faces) on 16 vCPUs (Intel Xeon), summing to 3.6 min.", "r²SCAN relaxation in a fixed cell, 6 runs (16 atoms, 25 k-points, cell with vacuum): from 33 s (5 steps) to 58 s (9 steps) on 16 vCPUs (AMD EPYC), summing to 4.0 min.", "r²SCAN single point, 9 runs: from 33 s to 45 s (both of those: 16 atoms, 64 k-points, cell with vacuum) on 16 vCPUs (AMD EPYC), summing to 5.9 min.", "Together these used 3.6 vCPU-hours.", "These runs were for 6 cuts of its faces together."]}}